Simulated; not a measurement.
{"formula": "Au4SnP10", "space_group": "R3m", "property": "orbital make-up of the electronic states", "method": {"name": "r²SCAN, with Löwdin's projections of the states", "program": "our DFT code", "known_error": "In our tests on 61 crystals, our DFT code and VASP agreed within 0.05 eV on a centre and 1 point on a share nine times in ten, but another choice of orbitals often changes a share by 10 to 60% of itself, and typically moves a centre by 0.1 eV, or by 0.3 for an early metal's d and 0.7 for a metal's p."}, "notes": ["Our DFT code projects the states on free atoms' orbitals, made orthogonal by Löwdin's method, and our own script averages over energy, so counts and shares are approximate.", "A shell's centre is the mean energy of the middle 80% of its filled states, over all its element's atoms, and its marks are the means around their 10% and 90% points. Its count includes its share of the bonds, so a formally empty shell has one too.", "Energies are from the Fermi level, and states are counted down to −12 eV, or −17 for Sn 5s, Sn 5p and P 3p. A shell may have gaps between its marks, so its centre is a mean and needn't be a level. Weight in a distant band can pull a mark far out, and the centre too.", "Densities of states are of both spins, and are converged to about 5%, except beside narrow peaks and in dips. Those at the Fermi level are averaged over about 0.1 eV, so beside a steep edge they take in its tail.", "The rest of the states lies in shells that aren't named, such as most elements' outer s, or in no orbital, as between the atoms. Most metals' empty p shells aren't projected on, so their neighbours' counts and shares take in part of that weight.", "These states are calculated without spin–orbit coupling, which would split Au 5d and Sn 5p."], "values": {"filled_shells": {"Au 5d": {"electrons_per_atom": 9.6, "centre_eV": -5.0, "lower_mark_eV": -6.6, "upper_mark_eV": -2.7}, "Sn 5s": {"electrons_per_atom": 1.6, "centre_eV": -7.71, "lower_mark_eV": -10.6, "upper_mark_eV": -2.4}, "Sn 5p": {"electrons_per_atom": 2.4, "centre_eV": -4.24, "lower_mark_eV": -9.4, "upper_mark_eV": -1.5}, "P 3p": {"electrons_per_atom": 3.5, "centre_eV": -5.09, "lower_mark_eV": -10.3, "upper_mark_eV": -1.3}}, "states_at_the_fermi_level_per_eV_per_atom": 0.026, "mean_states_per_eV_per_atom_in_ranges_from_the_fermi_level": {"−1.5 to 0 eV": 0.31, "−0.3 to 0 eV": 0.036, "0 to 0.3 eV": 0.027, "0 to 1.5 eV": 0.19}, "shares_at_the_fermi_level_percent": {"P 3p": 53, "Au 5d": 17, "Sn 5s": 8, "Sn 5p": 5, "the rest": 17}, "states_at_the_fermi_level_per_eV_per_atom_of_its_element": {"Au 5d": 0.017, "Sn 5s": 0.031, "Sn 5p": 0.02, "P 3p": 0.021}}, "structure": {"cell": {"a": 7.433, "c": 18.408}, "sites": [["Au", "3a", 0, 0, 0], ["Au", "9b", 0.143, 0.857, 0.4637], ["Sn", "3a", 0, 0, 0.58], ["P", "3a", 0, 0, 0.1301], ["P", "9b", 0.1575, 0.8425, 0.3315], ["P", "9b", 0.1734, 0.8266, 0.8351], ["P", "9b", 0.1739, 0.8261, 0.9541]], "relaxed_in": "r²SCAN", "starting_structure": "a calculated one, made by putting other elements into a structure from the Materials Project or the Crystallography Open Database and relaxing it with the learned potential PET-OMat"}, "ground_state": {"method": "r²SCAN", "program": "our DFT code", "energy_above_hull_meV_per_atom": 1, "magnetic_order": "none"}, "notes_on_the_results": {"notes": ["Within 1.5 eV of the Fermi level the density of states, per eV and atom and averaged over about 0.1 eV, is highest (0.59) at the lower end of that range. Within 1.5 eV of the Fermi level it is lowest (0.023) at +0.10 eV."]}, "run_times": {"this_property": ["Our DFT code, r²SCAN single point with density of states (15 atoms, 6×6×6 k-mesh, 11×11×11 k-mesh for the density of states): 42 s on 16 vCPUs (AMD EPYC)."]}}